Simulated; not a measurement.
{"formula": "Ba3PbO4", "space_group": "C2/m", "property": "refractive index and optical absorption", "method": {"name": "r²SCAN with spin–orbit coupling, by independent particles, with the shift that would give HSE06's gap without the coupling, and without excitons, local fields or phonons", "program": "dft", "known_error": "In our tests it missed 15 measured gaps of compounds of Tl, Pb or Bi by 0.4 eV on average, mostly too low, and eight refractive indices were 4% too high."}, "notes": ["Each transition is smeared by 0.1 eV, which limits how well an onset is placed.", "The onsets share the error of HSE06's gap. In our tests on 150 semiconductors to which it gave 1 to 4 eV, HSE06 missed the measured gap by 0.3 eV on average, and was up to about 1 eV too narrow in ionic ones.", "The remaining notes are on the crystal's structure and ground state.", "The gap in r²SCAN is typically 20 to 30% too narrow, by our tests."], "structure": {"cell": {"a": 7.734, "b": 7.871, "c": 10.942, "beta": 90.01}, "sites": [["Ba", "4g", 0, 0.248, 0], ["Ba", "4h", 0, 0.2489, 0.5], ["Ba", "4i", 0.2481, 0, 0.7475], ["Pb", "4i", 0.242, 0, 0.2626], ["O", "4i", 0.2476, 0, 0.4878], ["O", "4i", 0.2469, 0, 0.9755], ["O", "8j", 0.047, 0.2042, 0.2565]], "relaxed_in": "r²SCAN", "starting_structure": "a calculated one from the Alexandria database"}, "values": {"refractive_index_at_long_wavelengths": 2.11, "electronic_permittivity": 4.44, "refractive_index_at_589_nm": 2.19, "refractive_index_at_589_nm_by_polarisation": {"at 5° from a": 2.17, "along b": 2.19, "nearly perpendicular to the ab plane": 2.22}, "birefringence_at_long_wavelengths": 0.036, "birefringence_at_589_nm": 0.044, "abbe_number": 16, "onset_of_direct_absorption_at_1_per_μm_eV": 3.53, "onset_above_band_gap_eV": 0.41, "onset_of_direct_absorption_at_10_per_μm_eV": 3.93, "direct_absorption_at_589_nm_per_μm": 0, "efficiency_of_an_ideal_solar_cell_0.5_μm_thick_by_direct_absorption_percent": 1.0}, "ground_state": {"method": "r²SCAN", "program": "dft", "energy_above_hull_meV_per_atom": 16, "magnetic_order": "none"}, "notes_on_the_results": {"notes": ["Every transition is moved up by 0.70 eV, which without the coupling would make the least direct gap 3.86 eV, as in HSE06. The coupling narrows r²SCAN's least direct gap by 0.33 eV, to 2.83 eV, which the shift makes 3.53 eV. It widens r²SCAN's band gap by 0.02 eV, and the same change turns the 3.11 eV in HSE06 into 3.13 eV.", "The polarisations' onsets lie close together: their spread, from where one reaches 1 per μm to where all do, is 0.06 eV.", "Up to 11 eV, the mean ε₂, smoothed by 0.1 eV, has peaks of 4.4 at 4.9 eV and 4.0 at 9.2 eV.", "Sunlight (AM1.5G) offers 1.3 mA/cm² above the band gap of 3.13 eV, of which a film 500 nm thick on a mirror, with no reflection at its front, absorbs 0.4 by direct transitions. With only the radiative loss of a perfect absorber with that gap, a film's efficiency would be 1.0%. With so indirect a gap a real film also absorbs with a phonon's help, as silicon does, and could be far more efficient.", "Without the coupling, by the same functional and shift, absorption would reach 1 per μm at 3.95 eV, which is 0.84 eV above its band gap of 3.11 eV; the spread between polarisations would be 0.10 eV; the index at 589 nm would be 2.18; the Abbe number would be 17.9; a film's efficiency would be 0.1%.", "The remaining notes are on the crystal's structure and ground state.", "Another structure of this formula, one from our own calculations in space group R3m, lies 14 meV per atom below the crystal."]}, "run_times": {"this_property": ["r²SCAN single point (16 atoms, 30 k-points): 15 s on 4 vCPUs (Intel Xeon).", "HSE06 single point with band energies (16 atoms, 30 k-points, bands at 4 k-points): 33 s on 16 vCPUs (Intel Xeon).", "r²SCAN+SOC single point with band energies (16 atoms, 30 k-points, with a search for the band edges over many further k-points): 30 s on 16 vCPUs (Intel Xeon).", "r²SCAN+SOC single point with independent-particle optics (16 atoms, 30 k-points, 810-point k-mesh for the optics, 324 bands): 17 min on 16 vCPUs (Intel Xeon).", "r²SCAN single point with independent-particle optics (16 atoms, 30 k-points, 810-point k-mesh for the optics, 162 bands): 2.1 min on 16 vCPUs (Intel Xeon).", "r²SCAN single point with independent-particle optics (16 atoms, 75 k-points, 162 bands, k·p interpolation between the k-points): 2.1 min on 4 vCPUs (Intel Xeon).", "Together these used 5.6 vCPU-hours."]}}